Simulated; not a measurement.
{"property": "adsorption energy beyond DFT", "adsorbate": "SiMe3(NMe2)", "adsorbate_name": "(dimethylamino)trimethylsilane", "adsorbate_formula": "C5H15NSi", "surface": "dried amorphous SiO₂, with strained, exposed Si and 1.4 free OH per nm²", "series": ["Adsorption of trimethylsilyl compounds, Me3SiX, on dried amorphous SiO₂, with strained, exposed Si and 1.4 free OH per nm², changing the group X", "Adsorption of SiMe3(NMe2) on amorphous SiO₂, changing how the surface is ended"], "definition": "The energy of the slab with one adsorbate, less those of the relaxed clean slab and the free adsorbate, so that a negative one means binding. It has no zero-point, thermal or spin–orbit term.", "slab": "The slab was cut from a glass that the learned potential PET-MAD-S 1.6 quenched from the melt, and that r²SCAN+rVV10 relaxed to zero stress. Its lower part is held, and the cut bonds there are capped with H or OH. That potential chose which silanols to condense, and annealed the top, and r²SCAN+rVV10 then chose among several forms. Its cell has 58 O, 29 Si and 8 H, and one adsorbate on one side, which is 0.69 per nm².", "structures": "A value beyond DFT is from single points on r²SCAN+rVV10's lattice and structures, and not at its own minimum. The structure with the adsorbate is the lowest found in which it stays whole, from poses that learned potentials proposed. Its N is bonded to 1 Si of the surface.", "methods": {"RPA": "Exact exchange and the RPA's correlation on PBEsol's orbitals, with PAW, cutoffs of 570 eV for the orbitals and 200 eV for the response, and the DFT code's own corrections for that cutoff and for the mesh. It takes the whole slab, without spin, in a cell 24 Å high, with the Γ point, and the free adsorbate in a box. rSE adds renormalised single excitations.", "CCSD(T)-corrected": "The slab's value in RPA+rSE, plus CCSD(T)'s less RPA+rSE's on the slab's atoms that lie round the adsorbate, which are cut alike from the clean slab. With H on their 15 cut bonds they make a cluster of 2 separate pieces, H14O8Si7 and H2O. CCSD(T) is MP2, extrapolated from triple- and quadruple-zeta sets with half of the counterpoise correction, plus its difference from MP2 in the smaller set, with frozen cores, frozen natural orbitals and a tolerance of 1 meV. The sets are correlation-consistent, with diffuse functions on N and O. The cluster's RPA is extrapolated like its MP2, and its functionals take the larger set.", "the functionals": "Plane-wave PAW DFT, with a dipole correction and Gaussian smearing of 0.01 eV, extrapolated to none. r²SCAN+rVV10 relaxed the slabs at a cutoff of 570 eV with the Γ point. rev-vdW-DF2, RPBE-D3, HSE06-D3 and ωB97M-V are self-consistent single points on those structures, at 510 eV (570 for ωB97M-V). D3 is the dftd3 library's, with zero damping for RPBE and Becke–Johnson damping for HSE06. The free adsorbate is in a box, at Γ, relaxed from a conformer that the learned potential OrbMol chose. The DFT code's cutoffs are the middle of a smooth edge, and its single points have its search for lower electronic states. The slab's runs have no spin, and that with the adsorbate was tested for a magnetic state."}, "known_errors": {"beyond DFT": "This sort of face and adsorbate is unchecked against measurements. Against 14 measured energies of small molecules on hydroxylated silica, CCSD(T)-corrected erred by 0.43 eV (79%) on average, nearly all by binding too strongly, which missed our marks; r²SCAN+rVV10 erred by 0.51 eV (95%) in the same cases. All but one set a powder against the best site of one patch of glass, which is a hollow or a strained Si. In tests of convergence alone, a finer mesh or a higher response cutoff moved the RPA by 0.01 eV (1%) on average. A larger cluster moved the corrected value by 0.01 eV (1%). It also keeps the difference between RPA+rSE in plane waves and in Gaussians, which was 0.02 eV (2%) on average and 0.09 eV at most.", "the functionals": "Against 14 measured energies of small molecules on hydroxylated silica, r²SCAN+rVV10 failed our check. It missed them by 0.51 eV on average (95% of their mean), mostly binding too strongly, and changes between like cases by 0.30 eV (326%). The other methods' errors in the energies were 83% in rev-vdW-DF2, 78% in RPBE-D3, 101% in HSE06-D3 and 93% in ωB97M-V. All but one of those cases set a powder against the best site of a small patch of glass, which has deep hollows and strained Si. They leave out additions across a Si–O bond, by a rule made after the first results. On quartz, the one crystal, r²SCAN+rVV10's error was 5%. None of those adsorbates had Si. In 76 adsorptions of molecules on silicon and, less often, its oxide and nitride, mostly weak ones, the mean differences from our values corrected to CCSD(T) were 8% (0.05 eV) for r²SCAN+rVV10, 10% for rev-vdW-DF2, 12% for ωB97M-V, 15% for RPBE-D3 and 17% for HSE06-D3. In 70 random cases, two searches that were at least as thorough as this one differed by over 0.05 eV in five (by up to 1.2 eV, or about 50%), and in a sixth only one of them found a minimum with the molecule whole. So a lower structure is missed in a few per cent or more. In 25 cases, 1.3 to 2 times the area moved the energy by 0.02 eV on average (1%), and 0.19 at most. In 27 cases on nine crystalline faces, a slab half as thick again moved it by 0.01 eV on average (1%) and 0.08 at most, but on rutile TiO₂(110) the thickness moved it by up to 0.3 eV (12%). "}, "notes": ["This is one patch of 1.5 nm² of one glass, whose sites differ from each other and from other patches'. It has strained small rings, and hollows about 5 Å deep. Its two silanols are a vicinal pair, with no hydrogen bond. One top Si is strongly flattened, and may be unusually reactive.", "The energies here count from a higher, metastable form."], "by_how_much_each_binds_more_than_that_CCSD(T)_value_percent": {"RPA+rSE": 6, "RPA": -8, "r²SCAN+rVV10": 2, "rev-vdW-DF2": -6, "RPBE-D3": -8, "HSE06-D3": 2, "ωB97M-V": 7}, "parts_of_RPA+rSE_eV": {"without_correlation": 0.08, "RPA_correlation": -1.75, "single_excitations": -0.24}, "the_cluster": {"adsorption_energy_on_it_alone_eV": {"r²SCAN+rVV10": -1.18, "ωB97M-V": -1.19, "Hartree–Fock": 0.21, "MP2": -1.19, "RPA": -1.0, "RPA+rSE": -1.24, "CCSD(T)": -1.14}, "the_slab's_CCSD(T)_value_with_r²SCAN+rVV10_in_place_of_RPA+rSE_eV": -1.81, "whole_counterpoise_correction_of_extrapolated_MP2_eV": 0.019, "largest_T1_diagnostic": 0.013, "structure": {"about": "In Å, with z along the outward normal. The cluster's last 15 H are its caps.", "adsorbate": ["Si 0.00 0.00 0.00", "C -0.12 -1.62 -0.87", "H -0.56 -2.35 -0.18", "H -0.75 -1.58 -1.76", "H 0.86 -2.01 -1.16", "C 1.11 -0.19 1.49", "H 2.05 -0.69 1.25", "H 0.59 -0.84 2.20", "H 1.33 0.74 2.01", "C -1.63 0.73 0.53", "H -2.33 -0.08 0.75", "H -2.08 1.36 -0.23", "H -1.52 1.32 1.44", "C 0.84 2.59 -0.41", "N 0.82 1.26 -1.11", "C 2.26 0.87 -1.27", "H -0.17 2.91 -0.18", "H 1.30 3.33 -1.06", "H 1.42 2.50 0.51", "H 2.35 -0.18 -1.51", "H 2.79 1.07 -0.34", "H 2.71 1.47 -2.07"], "cluster": ["Si 1.00 3.05 -5.21", "O 3.07 0.65 -4.78", "Si 2.02 -0.52 -4.37", "O 2.97 -1.71 -3.75", "O 0.99 2.33 -3.79", "O 0.83 -0.04 -3.38", "Si -3.19 0.87 -2.93", "Si -0.05 1.35 -2.84", "Si -2.18 3.60 -2.70", "Si 3.93 -2.65 -2.85", "O -3.36 2.43 -2.38", "O -0.84 2.81 -2.42", "Si 2.06 -4.88 -2.31", "O 2.81 -3.44 -1.89", "O -1.59 0.51 -2.70", "O -1.93 -4.33 -1.70", "H -2.86 -4.26 -1.90", "H 0.92 2.00 -6.25", "H 2.22 3.88 -5.38", "H -0.17 3.94 -5.47", "H 3.98 0.93 -4.96", "H 1.41 -1.10 -5.59", "H -3.43 0.61 -4.37", "H -4.31 0.04 -2.41", "H -2.55 3.95 -4.10", "H -1.93 4.95 -2.12", "H 5.05 -1.77 -2.42", "H 4.61 -3.83 -3.45", "H 2.38 -5.08 -3.75", "H 0.60 -5.10 -2.15", "H 2.66 -5.93 -1.45", "H -1.44 -5.01 -2.18"]}}, "run_times": ["r²SCAN+rVV10 and ωB97M-V on capped clusters or the free adsorbate, in a quadruple-zeta basis, in the DFT code (54 atoms): 12 s on one H200.", "r²SCAN+rVV10 and ωB97M-V on capped clusters or the free adsorbate, in a quadruple-zeta basis, in the DFT code (22 atoms): 6 s on one H100.", "MP2 on capped clusters or the adsorbate, in triple- and quadruple-zeta bases, in the DFT code (54 atoms): 155 s on one H200.", "MP2 on capped clusters or the adsorbate, in triple- and quadruple-zeta bases, in the DFT code (22 atoms): 7 s on one H100.", "the RPA on PBEsol's orbitals, for capped clusters or the adsorbate, in triple- and quadruple-zeta bases, in the DFT code (54 atoms): 122 s on one H200.", "the RPA on PBEsol's orbitals, for capped clusters or the adsorbate, in triple- and quadruple-zeta bases, in the DFT code (22 atoms): 8 s on one H100.", "CCSD(T) on capped clusters or the free adsorbate, in a triple-zeta basis, in the DFT code, 2 runs (22 to 54 atoms): 9 to 36 s each on one H200.", "the RPA on PBEsol's orbitals, in the DFT code, 2 runs (95 to 117 atoms): 83 to 88 s each on one H200.", "the RPA on PBEsol's orbitals, for the free adsorbate, in the DFT code (22 atoms): 42 s on one H200."]}